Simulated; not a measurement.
{"formula": "Si2(CN2)N2", "space_group": "Aea2", "property": "point defect", "of": {"defect": "Ga on C's site"}, "method": {"name": "DD-RSH-CAM supercell at one k-point, with the atoms relaxed from where r²SCAN left them after a search in PBEsol, and corrected for its size, with r²SCAN's changes of energy in a larger supercell of 168 atoms", "program": "VASP 6.6.1, with our DFT code for the band gap and the permittivities, and pydefect 0.10.1 for the correction", "known_error": "This sort of defect wasn't checked systematically, but donors' levels deeper than 0.1 eV were 0.4 eV from measured ones on average, and anion vacancies' 0.2 eV; those tests had no larger supercell and no relaxation in the hybrid. This method failed a later check on impurities of many sorts, though it would have passed without the cases in Ge. It missed 6 of 24 measured levels, and we allowed at most a fifth. With each missed one put at a band edge, it was off by 19% of the gap on average, and a guess of mid-gap by 28%. That leaves out 82 more, which it hadn't settled or hadn't been run for. Of the 17 in hosts other than Ge it missed 3, and was off by 14%, against that guess's 25%."}, "notes": ["Charges from +3 to −1 were calculated, in a supercell of 84 atoms whose images lie 10.9 Å apart. There, at one mean-value k-point, away from Γ, VASP relaxed 22 defect structures with PBEsol, and then, with r²SCAN, the best at each charge that the defect held. A relaxation stops, often at its first step in the second functional, once it is predicted to gain under 4 meV more in the first or 8 meV in the second, and that gain is counted. One that runs out of steps may have up to 50 meV left. The size correction (after Kumagai and Oba) uses a static permittivity of 4.9 to 8.8 by axis.", "No charge more negative than −1 was calculated, so any level at which this Ga takes electrons into its own s shell is missing. Each charge's spin was chosen at a k-point that splits degenerate levels, and in PBEsol unless another came close there, so a higher one may be the true one. Only the nearest neighbours are listed, so longer bonds may be left out.", "The remaining notes are on the crystal's structure and ground state.", "The gap in r²SCAN is typically 20 to 30% too narrow, by our tests."], "caution": "Some of these results are doubtful; see the notes after them.", "structure": {"cell": {"a": 5.469, "b": 13.925, "c": 4.85}, "sites": [["Si", "8b", 0.0971, 0.2023, 0], ["C", "4a", 0, 0, 0.0489], ["N", "8b", 0.0286, 0.0856, 0.0551], ["N", "8b", 0.1257, 0.2281, 0.6543]], "relaxed_in": "r²SCAN", "starting_structure": "a calculated one from the Materials Project"}, "values": {"host_band_gap_eV": 7.46, "stable_charges": null, "transition_levels": [{"charges": "+1/0", "above_valence_band_eV": null, "below_conduction_band_eV": null}, {"charges": "0/-1", "above_valence_band_eV": 2.75, "below_conduction_band_eV": 4.72}], "capture_of_a_carrier": {"charge_before": 0, "captures": "electron", "zero_phonon_line_eV": 4.72, "relaxation_energy_eV": 0.95, "mean_phonon_energy_meV": 88, "huang_rhys_factor": 10.7, "classical_barrier_to_nonradiative_capture_eV": 3.75, "emission_peak_if_radiative_eV": 3.77, "emission_width_at_300_K_eV": 0.7}}, "ground_state": {"method": "r²SCAN", "program": "our DFT code", "energy_above_hull_meV_per_atom": 85, "magnetic_order": "none"}, "notes_on_the_results": {"notes": ["VASP then relaxed the perfect cell and six of the defect's structures in DD-RSH-CAM, on the same lattice. The perfect cell's atoms moved by up to 0.06 Å, which gained 0.23 eV, and the defect's structures were given the same moves beforehand. The valence-band top is the perfect cell's highest level, moved by r²SCAN's step from its k-point to the true top. The gap of 7.46 eV is DD-RSH-CAM's by our DFT code on r²SCAN's structure, plus the 0.02 eV by which relaxing widened it at the cell's k-point. DD-RSH-CAM's share of exact exchange falls from 100% at short range to 30% at long range, which is the inverse of the crystal's electronic permittivity, and is half way between at 0.4 Å.", "The study in r²SCAN has these doubts. At a charge of +2 the last hole lies on the host, is repelled by the defect, and is bound by less than the valence-band top moves from r²SCAN to HSE06, so that charge isn't counted. At a charge of +1, but for the move of the valence-band top to HSE06's, holes are bound hardly more deeply than in the perfect crystal, if at all, and may lie on the host. So that charge isn't counted. By this method a hole also traps itself in the perfect crystal, by 0.30 eV, so no more than the rest of its depth binds it to the defect. Whether a charge more positive than 0 is stable isn't known, since that turns on an energy that this method can't give. The hybrid started only from its structures, so a level beside a charge of +1 isn't settled here either.", "A charge of +2 isn't counted, since in r²SCAN the last carrier at +2 lies on the host, and is repelled by the defect.", "With r²SCAN, VASP also relaxed the states that are stable or nearly so in a larger supercell, of 168 atoms whose images lie 13.9 Å apart, and corrected them likewise. That changed their energies by −0.13 eV at +2, −0.07 eV at +1, −0.07 eV at 0 and −0.01 eV at −1. DD-RSH-CAM wasn't run in that cell, and its energies at those charges are given the same changes.", "As the Fermi level rises through the gap, the defect's charge seems to go from +2 to +1, then 0, then −1. (+2/+1) isn't settled, and came out 1.23 eV above the valence-band top and 6.24 eV below the conduction-band bottom. (+1/0) isn't settled, and came out 2.31 eV above the valence-band top and 5.15 eV below the conduction-band bottom. (0/−1) lies 2.75 eV above the valence-band top and 4.72 eV below the conduction-band bottom.", "Counting from the valence-band top, the study from r²SCAN's energies, in HSE06's gap of 5.8 eV, has (+2/+1) at 0.37 eV; (+1/0) unsettled at 0.75 eV; (0/−1) at 2.15 eV. That puts (+2/+1) 5.41 eV and (0/−1) 3.62 eV below HSE06's conduction-band bottom. That study's energy at a charge of 0 isn't plain r²SCAN's, whose self-interaction tends to spread a carrier. The trapped hole's energy is taken from its orbital, as calculated in the same structure without that carrier. Not all of that study's levels are settled.", "At a charge of −1, it has 2 N at 1.68 Å, where C had 2 N at 1.19 Å, and 2 N atoms have moved 0.7 Å away from the defect's site. At a charge of 0, with one unpaired electron and 75% of the atoms' spin on one N, it has 2 N at 1.66 to 1.73 Å, where C had 2 N at 1.19 Å, and 2 N atoms have moved 0.7 to 0.8 Å away from the defect's site. At a charge of +1, with two unpaired electrons and 84% of the atoms' spin on two N, it has 3 N at 1.77 to 1.99 Å, where C had 2 N at 1.19 Å, and lies 1.0 Å off the site, and 2 N atoms have moved 0.6 to 0.7 Å off their sites. At a charge of +2, with one unpaired electron and 87% of the atoms' spin on one N, it has 4 N at 1.84 to 2.24 Å, where C had 2 N at 1.19 Å, and lies 1.8 Å off the site, and one N atom has moved 1.3 Å away from the defect's site, and two N have formed a bond of 1.55 Å.", "At a charge of +3 the run of a structure that isn't among the stable ones in r²SCAN didn't finish soundly, and is left out.", "The defect's own relaxation in DD-RSH-CAM gained 0.19 eV at +2, 0.13 eV at +1, 0.31 eV at 0 and 0.08 eV at −1. With self-interaction taken out, the study in r²SCAN traps a hole 2.15 eV from the valence-band top, at a charge of 0. Methods can differ by half an eV or more on such a carrier, even on one structure.", "At a charge of 0 the defect can capture an electron from the conduction-band bottom, which frees 4.72 eV. The atoms then move, by 2.7 amu^½ Å in mass-weighted distance, and give 0.95 eV to phonons, so the emission peaks at 3.77 eV. Of that relaxation, 0.28 eV is the correction for the cell's size, mostly for the ions' polarisation beyond it. The motion and its forces are only those within the cell. By the forces that set off that motion, the phonons' mean energy is 88 meV, and so the Huang–Rhys factor is 11. That makes the band 0.68 eV wide at half its height in the cold, and 0.70 eV at 300 K. The two states' parabolas cross 3.7 eV up, which is the classical barrier to capture without light. Any error in DD-RSH-CAM's gap passes into these energies. Stiff modes rule the phonons' mean energy, so the Huang–Rhys factor is a lower bound. This hybrid's light wasn't checked against measurement.", "This defect has no settled list of stable charges in HSE06 or DD-RSH-CAM, so the functionals aren't compared on those, or on whether it has donor or acceptor levels. The one level that can be compared is (0/−1): r²SCAN, HSE06 and DD-RSH-CAM put it 37%, 28% and 37% of the way up their gaps, and differ by 9% of the gap. Levels that aren't settled in HSE06 or DD-RSH-CAM are left out of this comparison, and the functionals may differ more on those. These results aren't independent: each hybrid starts from r²SCAN's structures and spins and tries no other charge, and r²SCAN takes HSE06's band edges.", "Across a series of dopants on C's site in this crystal, r²SCAN, HSE06 and DD-RSH-CAM only partly agree on the trend of the levels that all three give as values. Among 9 dopants, 21 pairs of those levels have the same charges and lie at least 5% of the gap apart in some functional, and all three put 16 of these pairs in the same order. That leaves out any level that one of them doesn't settle, on which they may agree less. On whether a dopant can turn positive, negative, both or neither anywhere in the gap, they agree for 4 of the 6 whose stable charges all three give."]}, "run_times": {"this_property": ["Our DFT code, r²SCAN DFPT permittivity and Born charges with their ground state (14 atoms, 75 k-points, further k-points of its own for the field's response): 8 s on 16 vCPUs (AMD EPYC).", "Our DFT code, RPA@r²SCAN dielectric matrix at one q-point with its ground state (14 atoms, 6 k-points, 770 empty bands, 150 eV screening cutoff): 28 s on 16 vCPUs (AMD EPYC).", "Our DFT code, DD-RSH-CAM single point (14 atoms, 36 k-points): 24 s on 16 vCPUs (AMD EPYC).", "Our DFT code, DD-RSH-CAM's screened stand-in single point with band energies (14 atoms, 36 k-points, bands at 5 k-points): 42 s on 16 vCPUs (AMD EPYC).", "Our DFT code, r²SCAN single point (14 atoms, 75 k-points): 8 s on 4 vCPUs (AMD EPYC).", "Our DFT code, HSE06 single point with band energies (14 atoms, 36 k-points, bands at 5 k-points): 26 s on 16 vCPUs (AMD EPYC).", "Our DFT code, r²SCAN single point with band energies (14 atoms, 144 k-points, bands at 4 k-points): 12 s on 4 vCPUs (AMD EPYC).", "Our DFT code, r²SCAN DFPT Γ-point phonons, permittivity and Born charges with their ground state (14 atoms, 75 k-points, further k-points of its own for the field's response): 12 s on 16 vCPUs (AMD EPYC).", "pydefect, finite-size charge corrections, 38 runs: 2 to 5 s each on 4 vCPUs (AMD EPYC), summing to 1.7 min.", "Its runs, timed or not, include those on the perfect crystal, and the semilocal search for the defect's structures."]}}